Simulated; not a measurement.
{"formula": "CuReO4", "space_group": "I4_1cd", "property": "relaxed structure and formation energy", "method": {"name": "r²SCAN", "program": "our DFT code", "known_error": "On oxides and halides in our tests, it missed measured formation enthalpies by 0.07 eV per atom and volumes by 1% on average. Its competing phases and elements may have used any of our builds. Put on one zero, their energies agreed within 0.13 meV per atom in nine of ten, but about one magnetic run in fifty ended in another state."}, "notes": ["The values with spin–orbit coupling rest on a further run, with no atom moved. All the others leave it out. In our tests on six compounds, our DFT code and VASP differed by 0.01 eV per atom on average in the coupling's effect on the formation energy.", "The hull is built from a list of measured and predicted phases of these elements, in the same method. Most of those were relaxed by a learned potential and then loosely by DFT, which in a few left the potential's cell as it was.", "In our tests the cohesive energies of 22 transition metals missed by 0.4 eV per atom on average, and a compound carries its elements' errors in proportion.", "A label such as O1 counts that element's sites, in the structure's order.", "The formation energy is relative to fcc Cu, hcp Re and O₂ molecules.", "r²SCAN binds monovalent Cu in oxides too weakly against divalent Cu and the metal, by about 0.1 eV for each Cu atom in our test against measurement. So it makes Cu₂O unstable against CuO and Cu, though the real one is stable.", "r²SCAN puts Cu's and Ag's filled d levels too high, so such a compound's gap is typically 0.8 to 1.5 eV too narrow, and can close."], "values": {"formation_energy_eV_per_atom": -1.433, "energy_above_hull_meV_per_atom": 1, "cohesive_energy_eV_per_atom": 5.23, "band_gap_eV": 1.64, "gap_is_direct": true, "least_direct_gap_eV": 1.64, "density_g_per_cm3": 5.84, "volume_Å3_per_atom": 14.88, "magnetic_order": "none", "formation_energy_with_spin_orbit_eV_per_atom": -1.421, "band_gap_with_spin_orbit_eV": 1.56, "least_direct_gap_with_spin_orbit_eV": 1.56, "dimensions_of_bonding": 3, "is_polar": true, "nearest_neighbours_Å": {"Re–O": 1.74, "Cu–O": 1.9}, "neighbours": {"Cu": "4 O at 1.90 to 2.05 Å [CuO₄, with angles of 97 to 122°]", "Re": "4 O (3 at 1.74 and 1 at 1.75 Å) [ReO₄ tetrahedron]", "O1": "1 Re at 1.74 Å and 1 Cu at 1.97 Å (Re–O–Cu 154°)", "O2": "1 Re at 1.74 Å and 1 Cu at 2.05 Å (Re–O–Cu 143°)", "O3": "1 Re at 1.74 Å and 1 Cu at 1.90 Å (Re–O–Cu 163°)", "O4": "1 Re at 1.75 Å and 1 Cu at 1.95 Å (Re–O–Cu 139°)"}, "shortest_distances_of_other_pairs_Å": {"Cu–Re": 3.47, "Cu–Cu": 3.76}, "lowest_mixture_of_other_formulas": [{"formula": "ReO3", "space_group": "Pm-3m", "share_of_atoms": 0.667, "formation_energy_eV_per_atom": -1.765, "structure_is_from": "the Materials Project"}, {"formula": "CuO", "space_group": "C2/c", "share_of_atoms": 0.333, "formation_energy_eV_per_atom": -0.771, "structure_is_from": "the Materials Project"}], "energy_above_that_mixture_meV_per_atom": 1}, "measured": ["Measured on Cu2(ReO4)2 (phase not stated): density 5.7 g/cm³."], "structure": {"cell": {"a": 13.77, "c": 7.533}, "sites": [["Cu", "16b", 0.1118, 0.1557, 0], ["Re", "16b", 0.1034, 0.3576, 0.6977], ["O", "16b", 0.0214, 0.3706, 0.1671], ["O", "16b", 0.0354, 0.1492, 0.5381], ["O", "16b", 0.1268, 0.2622, 0.8425], ["O", "16b", 0.1579, 0.3365, 0.4915]], "relaxed_in": "r²SCAN", "before_relaxation": {"source": "a calculated one from the Materials Project", "space_group": "I4_1cd", "cell": {"a": 13.845, "c": 7.829}, "sites": [["Cu", "16b", 0.1155, 0.1629, 0], ["Re", "16b", 0.0978, 0.3562, 0.6854], ["O", "16b", 0.0283, 0.3629, 0.1535], ["O", "16b", 0.0344, 0.1388, 0.5254], ["O", "16b", 0.1243, 0.2599, 0.8251], ["O", "16b", 0.1555, 0.3384, 0.4852]]}}, "notes_on_the_results": {"notes": ["DFT reaches this structure both by itself and after a learned potential has taken the relaxation's first steps. No distortion of lower symmetry was looked for, except any that an order of spins or orbitals brings, so the crystal may be unstable against one.", "Through its 4 O, Cu shares corners with 4 Re. Through its 4 O, Re shares corners with 4 Cu.", "Another structure of this formula, one from the Materials Project in space group P2/c, lies 4 meV per atom below the crystal, which counts as a tie, and its volume is about 27% smaller.", "The relaxed crystal is itself among the listed phases, one from the Materials Project, and the Materials Project or the COD lists a sample in its space group.", "No moments survive from a start with parallel spins.", "The band gap is direct, at Γ. The valence bands are as high at a point near k = (0, 0, 0.37), to within 0.01 eV. Here k is in the reciprocal axes of the conventional cell."]}, "run_times": {"relaxation_and_ground_state": ["The learned potential PET-MAD, first guess at the structure, which DFT may not use (48 atoms): 26 s on 4 vCPUs (AMD EPYC).", "Our DFT code, r²SCAN single point, 3 runs (48 atoms): from 24 s to 25 s (both of those: 3×3×3 k-mesh, spin-polarised) on 16 vCPUs (AMD EPYC), summing to 73 s.", "Our DFT code, r²SCAN single point (48 atoms, 3×3×3 k-mesh): 43 s on 4 vCPUs (AMD EPYC).", "Our DFT code, r²SCAN relaxation, 2 runs (48 atoms, 3×3×3 k-mesh, 5 steps): 25 s each on 16 vCPUs (AMD EPYC).", "Our DFT code, r²SCAN single point with band energies, 2 runs (48 atoms, 3×3×3 k-mesh): 18 s (bands at 9 k-points) and 47 s (bands at 35 k-points) on 16 vCPUs (AMD EPYC).", "Our DFT code, r²SCAN+SOC single point with band energies (48 atoms, 3×3×3 k-mesh, bands at 10 k-points): 71 s on 16 vCPUs (AMD EPYC).", "Together these used 74 vCPU-minutes."]}}